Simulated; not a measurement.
{"formula": "LiSr8", "space_group": "I4/mmm", "property": "plasma frequency and Fermi velocity", "method": {"name": "r²SCAN", "program": "The DFT code and BoltzTraP2 26.3.1", "known_error": "In our tests on 28 metals, its plasma frequencies missed the measured ones by 13% in the median and were mostly too high, most of all in the magnets Fe and FeSn, at 1.7 and 2.6 times the measured."}, "notes": ["BoltzTraP2 interpolated the bands from 943 irreducible k-points. The sums over the Fermi surface are at 300 K, without spin–orbit coupling, averaged over magnetic domains. The plasma frequency is Drude's, unscreened. All electrons are taken to have one mean free path λ, which isn't calculated. Correlations that make electrons heavier are left out.", "These are the figures of the magnetic order that is given, and can change much with that order."], "caution": "The crystal's structure or ground state is in some doubt; see the notes after the results.", "values": {"plasma_frequency_eV": 1.64, "rms_fermi_velocity_1e5_m_per_s": 2.62, "resistivity_times_mean_free_path_1e-16_ohm_m2": 54.0, "lowest_plasma_frequency_eV": 1.45, "highest_plasma_frequency_eV": 1.72, "resistivity_times_mean_free_path_along_best_axis_1e-16_ohm_m2": 50.1, "resistivity_times_mean_free_path_along_worst_axis_1e-16_ohm_m2": 64.1}, "structure": {"cell": {"a": 14.25, "c": 4.707}, "sites": [["Li", "2a", 0, 0, 0], ["Sr", "8h", 0.3426, 0.3426, 0], ["Sr", "8i", 0.3358, 0, 0]], "relaxed_in": "r²SCAN", "starting_structure": "a calculated one from the Alexandria database"}, "ground_state": {"method": "r²SCAN", "program": "dft", "energy_above_hull_meV_per_atom": null, "magnetic_order": "antiferromagnetic", "kind_of_order_is_decided_in_this_method": false}, "notes_on_the_results": {"notes": ["The plasma frequency is 1.72 eV in the ab plane and 1.45 along c, with a root mean square of 1.64. On their own k-mesh, these sums have 0.79 states per eV and atom at the Fermi level.", "The resistivity times λ is 50.1 × 10⁻¹⁶ Ω m² in the ab plane and 64.1 along c, with a harmonic mean of 54.0.", "The remaining notes are on the crystal's structure and ground state.", "The magnetic order is undecided, since the lowest states are too close to rank with confidence. The spin density's absolute value adds up to 3.80 μB per formula unit, and the moments within atomic spheres, without their signs, to 0.09. Before it's relaxed, this state lies 18.0 meV per atom below the one without spin. Another pattern of the spins is too close in energy to rank, so the pattern is in doubt, and with it the bands near the Fermi level. DFT often gives a metal weak moments that the real one lacks, so this one's may not be real.", "The lowest ferrimagnetic state lies 7.7 meV per atom above this one, with the full k-points and before either is relaxed.", "In its magnetic order, a distortion strains the crystal by up to 1.2% and shifts atoms by up to 0.07 Å, which is averaged out in the structure that is given.", "The energy above the hull has no value, since the competing phases weren't searched for spins that no one atom holds, which could lower them too."]}, "run_times": {"this_property": ["r²SCAN single point with band energies, 2 runs (9 atoms, 192 k-points, spin-polarised): 12 min (bands at 50 k-points) and 13 min (bands at 182 k-points) on 4 vCPUs (Intel Xeon).", "r²SCAN single point with band energies, 3 runs (9 atoms, 192 k-points, spin-polarised): from 3.8 min (bands at 320 k-points) to 8.2 min (bands at 943 k-points) on 16 vCPUs (Intel Xeon), summing to 17 min.", "BoltzTraP2, band interpolation and Boltzmann transport, 3 runs (9 atoms, 18 bands): from 5 s (50 irreducible k-points) to 9 s (943 irreducible k-points) on 4 vCPUs (AMD EPYC), summing to 20 s.", "Together these used 6.2 vCPU-hours."]}}